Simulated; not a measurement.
{"formula": "C13H9NOS", "space_group": "P2_1", "property": "refractive index and optical absorption", "method": {"name": "r²SCAN+rVV10 by independent particles, moved to HSE06's gap, without excitons, local fields, phonons or spin–orbit coupling", "program": "dft", "known_error": "In our tests on three crystals of molecules or rare-gas atoms the refractive index was 6 to 9% too high, partly because their relaxed cells are denser than the measured ones."}, "notes": ["Local fields, which are strong in a molecule or a molecular ion, would lower the index most along its bonds, and can halve the birefringence, though they hardly changed a carbonate's.", "The onsets rest on HSE06's gap, which is too narrow in such crystals, and leave out excitons, which lower a real edge and so take back much of that error, or reverse it. In our two tests, that gap lay 0.3 and 0.4 eV above the measured edge of absorption.", "Coordinates of k are in the reciprocal axes of the conventional cell.", "The remaining notes are on the crystal's structure and ground state.", "In a crystal of molecules, the gap in r²SCAN+rVV10 was typically 35 to 45% narrower than by G₀W₀ in our tests."], "values": {"refractive_index_at_long_wavelengths": 1.96, "electronic_permittivity": 3.83, "refractive_index_at_589_nm": 2.06, "refractive_index_at_589_nm_by_polarisation": {"at 30° from a": 1.6, "at 35° from c": 2.21, "along b": 2.31}, "birefringence_at_long_wavelengths": 0.596, "birefringence_at_589_nm": 0.706, "abbe_number": 10, "onset_of_direct_absorption_at_1_per_μm_eV": 3.34, "onset_above_band_gap_eV": 0.05, "onset_of_direct_absorption_at_10_per_μm_eV": 3.34, "direct_absorption_at_589_nm_per_μm": 0, "efficiency_of_an_ideal_solar_cell_0.5_μm_thick_by_direct_absorption_percent": 1.7}, "structure": {"cell": {"a": 3.817, "b": 12.345, "c": 10.344, "beta": 94.8}, "sites": [["C", "2a", 0.0728, 0, 0.3268], ["C", "2a", 0.0813, 0.2023, 0.2856], ["C", "2a", 0.0732, 0.8086, 0.3718], ["C", "2a", 0.1057, 0.3973, 0.2584], ["C", "2a", 0.0985, 0.8881, 0.8595], ["C", "2a", 0.123, 0.6943, 0.8335], ["C", "2a", 0.1338, 0.2932, 0.7452], ["C", "2a", 0.1311, 0.4754, 0.7885], ["C", "2a", 0.1723, 0.9123, 0.4071], ["C", "2a", 0.1933, 0.3051, 0.329], ["C", "2a", 0.192, 0.109, 0.3674], ["C", "2a", 0.2111, 0.7878, 0.9056], ["C", "2a", 0.2532, 0.1825, 0.7875], ["H", "2a", 0.1354, 0.159, 0.8764], ["H", "2a", 0.1522, 0.7397, 0.4323], ["H", "2a", 0.1713, 0.9595, 0.9166], ["H", "2a", 0.1978, 0.4758, 0.2942], ["H", "2a", 0.1867, 0.1229, 0.7118], ["H", "2a", 0.3278, 0.93, 0.497], ["H", "2a", 0.3524, 0.3082, 0.4204], ["H", "2a", 0.3739, 0.7832, 0.9966], ["H", "2a", 0.5376, 0.1816, 0.8101], ["O", "2a", 0.3844, 0.1211, 0.4683], ["N", "2a", 0.2335, 0.3755, 0.8236], ["S", "2a", 0.2804, 0.5729, 0.9018]], "relaxed_in": "r²SCAN+rVV10", "starting_structure": "a measured one from the Crystallography Open Database"}, "ground_state": {"method": "r²SCAN+rVV10", "program": "dft", "energy_above_hull_meV_per_atom": 198, "magnetic_order": "none"}, "notes_on_the_results": {"notes": ["Every transition is moved up by 0.66 eV, which makes the least direct gap 3.34 eV, as in HSE06. The band gap in HSE06 is 3.29 eV, and without phonons nothing is absorbed between the two.", "The transition across r²SCAN+rVV10's least direct gap, at a point near k = (0.29, 0, 0.06), is weak: its Kane energy 2|p|²/m is 0.57 eV, as a mean over polarisations. The first transition at that point whose mean Kane energy is 1 eV or more lies 1.27 eV higher. But absorption is strong just above that gap, so the transition across the least direct gap doesn't describe the edge.", "The polarisations' onsets lie close together: their spread, from where one reaches 1 per μm to where all do, is 0.02 eV.", "Up to 10 eV, the mean ε₂, smoothed by 0.1 eV, has 6 peaks, of which the lowest in energy and the most prominent are 4.0 at 3.5 eV, 7.8 at 4.6 eV, 3.8 at 6.3 eV and 1.8 at 8.9 eV."]}, "run_times": {"this_property": ["HSE06 single point with band energies (50 atoms, 20 k-points, bands at 9 k-points): 56 s on 32 vCPUs (Intel Xeon).", "r²SCAN+rVV10 single point with independent-particle optics (50 atoms, 48 k-points, 197 bands, k·p interpolation between the k-points): 60 s on 16 vCPUs (Intel Xeon).", "r²SCAN+rVV10 single point with independent-particle optics (50 atoms, 48 k-points, 1 k-point for the optics, 70 empty bands): 49 s on 16 vCPUs (Intel Xeon).", "Together these used 59 vCPU-minutes."]}}